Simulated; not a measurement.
{"material": "amorphous SiO₂/largely crystalline HfO₂ with an oxide layer of 75% Ti and 25% Sn", "family": "dipole layers between amorphous silica and largely crystalline hafnia", "design": {"dopant": "Sn", "codopant": "Ti", "share": 75}, "added_cations_1e14_per_cm2": {"Sn": 1.81, "Ti": 5.44}, "method": "Learned potentials made this structure. NEP89 quenched the two films, and PET-MAD relaxed them, and then, with every mass set to 25 u, melted the middle of the stack at 5000 K, held it at 3200 K for 4.5 ps, cooled it to 1400 K in 9 ps and then to 100 K, and relaxed it. r²SCAN at 500 eV (PAW, Γ point, dipole correction) then relaxed it for up to 12 steps, towards 0.12 eV/Å. Atoms tagged 0 stayed where the potentials put them, and those tagged 2 moved as one body. The undoped stacks' and crystalline oxides' values were calculated beforehand in the DFT code, with the same PAW files. A threshold shift is the vacuum step of a blank, which is the same stack with a layer of HfO₂, less this stack's.", "check_against_measurements": "This method missed its check: for six elements, differences between mean shifts were 0.32 V off, where 0.25 was allowed and predicting no change gives 0.44. That supports a large change's direction, and not its size. The other quantities are unchecked. No measured shift was compared for Sn. Measured with Ti alone, in other stacks: about +0.25 V for 1 nm of its oxide (Maeng et al., Applied Physics Letters 96, 082905, 2010).", "limits": "There is no silicon channel, gate metal or fixed charge, and the layer was put at the interface by hand. The potentials have no explicit long-range electrostatics. PET-MAD's energies favour large dipoles more than r²SCAN's do, so it probably exaggerates differences between layers. The slab's free faces can set its gap. The melt's height is fixed by an assumed volume for each oxide, which the added thickness mostly repeats.", "note": "This is one small glass. Its step scatters from glass to glass by 0.6 to 1.2 V, depending on the layer, so only the mean of many is a prediction. A state's shares are as the DFT code divides it among the atoms, and another division would give other shares.", "zero_of_the_shifts": "The blank only adds HfO₂ to HfO₂, which should shift nothing, yet its vacuum step lies 0.26 ± 0.05 V from that of the stack with no layer, for an unknown cause. So the zero of these shifts is unsure by about that much, and those from the blank were mostly more negative than the measured ones. This layer's mean shift is negative from the blank and positive from the stack with no layer, so the calculation doesn't show which way it moves a threshold.", "threshold_shift_of_all_cells_V": {"mean": -0.15, "standard_error": 0.065, "cells": 123, "mean_from_the_stack_with_no_layer": 0.126}, "r2SCAN": {"vacuum_step_hafnia_less_silica_eV": -1.041, "slab_gap_eV": 2.422, "highest_filled_state_shares": {"O": 0.93, "Si": 0.0, "Hf": 0.06, "Ti": 0.0, "Sn": 0.0}, "lowest_empty_state_shares": {"O": 0.21, "Si": 0.0, "Hf": 0.02, "Ti": 0.76, "Sn": 0.0}, "threshold_shift_V": -0.249, "largest_force_left_eV_per_angstrom": 0.101, "dopants": {"Sn": {"effective_coordination_number": 5.57, "oxygen_bond_angstrom": 2.061, "share_of_its_oxygens_on_Si": 0.09, "share_of_its_oxygens_on_Hf": 0.82}, "Ti": {"effective_coordination_number": 4.31, "oxygen_bond_angstrom": 1.876, "share_of_its_oxygens_on_Si": 0.3, "share_of_its_oxygens_on_Hf": 0.65}}, "Si_O_Si_bridges": 42, "oxygens_on_one_Si": 12, "O_O_bonds": 0}, "structure_from_the_learned_potentials": {"cell_angstrom": [10.5, 10.5, 29.0], "elements": "O O O Si O Si Si Si Si O O O Si O O Si O O Si O Si O O Si O Si O Si O Si O O O O O Si O O Si O Si O O O O O O Si O O O O O O O Si O Si Si Si Si O Si O O O O O Si O O O O Hf O Hf Hf O O O O O O O O O Hf Hf O O O Hf O Hf O O O O Hf O Hf O O O Hf O Hf Hf O O O O Hf Hf Hf O Hf Hf O Hf O O O Hf Hf Hf O O O Hf O Hf O O O O O O O O Hf O O O Ti O O O Ti O O Sn Ti O O O Ti O O Sn O Ti O O Ti O O O", "tags": "101001111001011111000011000010001111110101010010000100011110101101010100221221221222211121211122222122112111212212211112111122121221112121111222111111111111111111111111", "positions_angstrom": [[0.192, 3.933, 9.982], [8.64, 5.703, 7.575], [2.192, 9.748, 9.231], [5.654, 4.928, 6.765], [6.681, 10.021, 8.875], [5.409, 0.454, 8.768], [2.362, 4.688, 12.006], [1.012, 6.972, 13.495], [1.426, 4.7, 9.264], [6.353, 4.644, 8.212], [8.553, 8.902, 7.457], [9.545, 4.02, 18.894], [1.719, 0.686, 8.556], [7.181, 8.988, 14.067], [6.266, 9.014, 11.567], [9.409, 0.514, 11.136], [5.088, 1.086, 10.263], [8.38, 0.029, 12.302], [2.967, 1.622, 5.987], [2.766, 3.223, 5.676], [8.082, 9.222, 8.954], [2.188, 3.916, 8.045], [7.386, 7.823, 9.635], [1.752, 1.6, 11.455], [8.873, 7.211, 5.428], [7.969, 4.474, 8.422], [9.904, 9.843, 5.416], [2.728, 4.519, 6.63], [10.121, 4.135, 14.916], [0.227, 0.651, 5.957], [0.451, 7.987, 6.798], [4.494, 1.259, 5.494], [5.869, 6.466, 11.565], [9.216, 9.924, 9.908], [8.194, 4.415, 9.991], [3.462, 8.754, 8.829], [1.644, 1.691, 9.822], [4.399, 9.864, 8.103], [8.563, 2.838, 6.034], [0.393, 0.732, 11.81], [8.208, 5.837, 6.004], [4.85, 2.675, 12.668], [2.876, 1.287, 7.581], [1.859, 3.103, 12.115], [8.455, 3.114, 7.648], [5.592, 3.574, 5.9], [9.926, 7.184, 13.84], [9.53, 8.482, 6.244], [0.432, 0.506, 7.573], [6.58, 5.996, 5.957], [1.726, 0.815, 5.295], [4.531, 8.029, 9.862], [4.114, 5.325, 6.891], [0.811, 6.047, 8.584], [7.326, 1.817, 5.619], [6.011, 7.754, 10.578], [8.382, 2.406, 17.143], [8.003, 1.5, 15.83], [4.698, 1.284, 11.845], [1.43, 6.865, 7.332], [6.949, 9.886, 12.694], [1.761, 5.754, 6.181], [9.322, 3.538, 10.743], [2.538, 4.966, 10.409], [8.563, 4.352, 5.348], [3.122, 0.829, 11.923], [5.712, 1.647, 7.732], [1.173, 5.718, 12.481], [5.797, 2.002, 6.162], [5.807, 0.545, 12.883], [2.737, 7.598, 7.962], [9.898, 2.016, 5.653], [8.158, 3.043, 21.892], [9.632, 10.042, 23.276], [1.959, 6.634, 14.798], [9.633, 3.042, 23.276], [1.794, 8.292, 22.173], [1.191, 8.48, 19.918], [0.427, 4.79, 23.644], [2.907, 6.542, 21.889], [3.809, 2.202, 15.751], [5.628, 6.544, 21.695], [8.486, 1.294, 23.705], [3.235, 4.792, 23.703], [8.156, 6.546, 21.893], [9.146, 8.202, 16.193], [0.752, 2.945, 19.495], [2.46, 8.979, 14.946], [0.427, 8.293, 23.647], [5.72, 4.406, 14.885], [5.627, 10.043, 21.695], [2.588, 8.907, 18.365], [0.735, 5.466, 17.368], [5.169, 6.751, 19.731], [0.381, 3.042, 21.688], [5.675, 1.292, 23.652], [2.909, 3.043, 21.888], [8.487, 8.295, 23.705], [4.381, 3.041, 23.279], [1.508, 1.181, 20.127], [7.044, 1.294, 22.18], [3.234, 1.293, 23.702], [1.439, 4.768, 20.077], [6.315, 9.335, 17.554], [7.046, 4.794, 22.179], [6.107, 3.643, 17.804], [7.894, 7.879, 17.947], [10.408, 10.403, 19.723], [0.378, 10.041, 21.69], [1.088, 10.408, 18.042], [0.379, 6.543, 21.69], [8.488, 4.795, 23.704], [2.44, 6.269, 16.682], [7.042, 8.294, 22.182], [1.796, 4.791, 22.173], [6.702, 1.226, 19.832], [7.747, 2.988, 19.232], [2.501, 1.41, 17.014], [6.48, 0.913, 15.704], [4.378, 10.042, 23.28], [2.536, 6.836, 18.632], [9.209, 0.415, 15.711], [9.484, 1.652, 19.723], [5.405, 2.387, 14.611], [1.795, 1.293, 22.172], [9.632, 6.543, 23.276], [2.973, 2.756, 18.564], [5.676, 4.792, 23.649], [7.111, 4.593, 20.124], [4.379, 6.541, 23.279], [5.63, 3.042, 21.694], [5.533, 8.829, 15.67], [9.199, 3.872, 12.314], [4.037, 5.081, 16.973], [3.234, 8.292, 23.701], [6.919, 7.204, 16.006], [0.426, 1.294, 23.644], [1.315, 8.309, 16.712], [6.811, 8.364, 19.92], [4.211, 8.533, 19.649], [5.627, 10.052, 19.337], [2.906, 10.043, 21.889], [8.155, 10.044, 21.892], [5.674, 8.292, 23.654], [6.37, 5.177, 16.603], [8.104, 4.952, 16.418], [6.306, 6.403, 18.156], [9.287, 6.937, 18.93], [5.338, 5.853, 13.264], [3.809, 0.097, 18.124], [0.801, 2.58, 17.372], [0.603, 6.455, 19.415], [10.274, 9.699, 16.65], [4.18, 9.889, 14.724], [1.52, 0.108, 15.614], [8.996, 1.96, 10.536], [4.316, 3.931, 18.39], [4.991, 7.233, 14.248], [9.201, 9.609, 18.249], [9.885, 3.987, 16.9], [1.612, 8.455, 13.204], [8.285, 7.466, 14.61], [4.291, 4.983, 19.787], [3.698, 5.113, 12.815], [8.623, 4.226, 13.985], [7.783, 2.61, 14.556], [7.638, 5.876, 13.794], [3.772, 8.078, 16.576]]}, "structure_after_r2SCAN": {"cell_angstrom": [10.5, 10.5, 29.0], "elements": "O O O Si O Si Si Si Si O O O Si O O Si O O Si O Si O O Si O Si O Si O Si O O O O O Si O O Si O Si O O O O O O Si O O O O O O O Si O Si Si Si Si O Si O O O O O Si O O O O Hf O Hf Hf O O O O O O O O O Hf Hf O O O Hf O Hf O O O O Hf O Hf O O O Hf O Hf Hf O O O O Hf Hf Hf O Hf Hf O Hf O O O Hf Hf Hf O O O Hf O Hf O O O O O O O O Hf O O O Ti O O O Ti O O Sn Ti O O O Ti O O Sn O Ti O O Ti O O O", "tags": "101001111001011111000011000010001111110101010010000100011110101101010100221221221222211121211122222122112111212212211112111122121221112121111222111111111111111111111111", "positions_angstrom": [[0.154, 3.899, 9.893], [8.64, 5.703, 7.575], [2.238, 9.768, 9.217], [5.654, 4.928, 6.765], [6.681, 10.021, 8.875], [5.385, 0.409, 8.694], [2.25, 4.633, 11.948], [0.809, 6.949, 13.232], [1.402, 4.685, 9.234], [6.353, 4.644, 8.212], [8.553, 8.902, 7.457], [9.343, 3.986, 18.647], [1.719, 0.686, 8.556], [7.045, 9.001, 13.963], [6.239, 8.961, 11.497], [9.348, 0.512, 11.11], [4.953, 1.002, 10.162], [8.275, 0.068, 12.246], [2.967, 1.622, 5.987], [2.766, 3.223, 5.676], [8.082, 9.222, 8.954], [2.188, 3.916, 8.045], [7.389, 7.803, 9.585], [1.665, 1.565, 11.445], [8.873, 7.211, 5.428], [7.969, 4.474, 8.422], [9.904, 9.843, 5.416], [2.728, 4.519, 6.63], [9.969, 4.185, 14.72], [0.227, 0.651, 5.957], [0.451, 7.987, 6.798], [4.494, 1.259, 5.494], [5.8, 6.391, 11.398], [9.212, 9.894, 9.912], [8.167, 4.421, 9.988], [3.476, 8.766, 8.773], [1.57, 1.673, 9.818], [4.417, 9.818, 7.97], [8.563, 2.838, 6.034], [0.309, 0.717, 11.814], [8.208, 5.837, 6.004], [4.73, 2.668, 12.466], [2.876, 1.287, 7.581], [1.747, 3.061, 12.104], [8.455, 3.114, 7.648], [5.592, 3.574, 5.9], [9.723, 7.162, 13.559], [9.53, 8.482, 6.244], [0.432, 0.506, 7.573], [6.58, 5.996, 5.957], [1.726, 0.815, 5.295], [4.532, 8.052, 9.799], [4.114, 5.325, 6.891], [0.811, 6.047, 8.584], [7.326, 1.817, 5.619], [5.996, 7.722, 10.488], [8.212, 2.369, 16.889], [7.832, 1.458, 15.591], [4.581, 1.242, 11.721], [1.43, 6.865, 7.332], [6.855, 9.896, 12.6], [1.761, 5.754, 6.181], [9.302, 3.504, 10.666], [2.522, 4.887, 10.372], [8.563, 4.352, 5.348], [3.021, 0.769, 11.884], [5.712, 1.647, 7.732], [1.012, 5.658, 12.287], [5.797, 2.002, 6.162], [5.696, 0.535, 12.761], [2.737, 7.598, 7.962], [9.898, 2.016, 5.653], [7.899, 2.986, 21.564], [9.373, 9.985, 22.948], [1.757, 6.648, 14.541], [9.375, 2.985, 22.948], [1.536, 8.235, 21.845], [0.954, 8.419, 19.598], [0.169, 4.733, 23.316], [2.649, 6.485, 21.561], [3.615, 2.168, 15.492], [5.37, 6.487, 21.367], [8.228, 1.236, 23.377], [2.976, 4.735, 23.375], [7.897, 6.488, 21.564], [8.971, 8.104, 15.948], [0.545, 2.891, 19.207], [2.266, 8.94, 14.656], [0.168, 8.236, 23.319], [5.564, 4.374, 14.661], [5.368, 9.985, 21.367], [2.371, 8.882, 18.079], [0.558, 5.446, 17.113], [4.854, 6.696, 19.424], [0.122, 2.984, 21.36], [5.417, 1.235, 23.324], [2.651, 2.985, 21.56], [8.228, 8.237, 23.377], [4.122, 2.984, 22.951], [1.286, 1.114, 19.8], [6.786, 1.236, 21.852], [2.975, 1.236, 23.374], [1.233, 4.723, 19.756], [6.115, 9.299, 17.286], [6.787, 4.736, 21.85], [5.914, 3.575, 17.489], [7.661, 7.814, 17.703], [10.16, 10.362, 19.415], [0.12, 9.984, 21.361], [0.845, 10.365, 17.739], [0.12, 6.486, 21.362], [8.229, 4.738, 23.376], [2.27, 6.235, 16.408], [6.784, 8.237, 21.854], [1.538, 4.734, 21.845], [6.469, 1.183, 19.534], [7.531, 2.938, 18.954], [2.274, 1.369, 16.712], [6.298, 0.901, 15.502], [4.12, 9.985, 22.951], [2.385, 6.797, 18.359], [9.009, 0.35, 15.444], [9.256, 1.599, 19.419], [5.245, 2.367, 14.409], [1.537, 1.236, 21.844], [9.373, 6.486, 22.948], [2.74, 2.706, 18.264], [5.417, 4.734, 23.321], [6.869, 4.549, 19.798], [4.12, 6.484, 22.951], [5.372, 2.984, 21.366], [5.334, 8.796, 15.433], [9.192, 3.819, 12.228], [3.842, 5.026, 16.681], [2.975, 8.235, 23.373], [6.722, 7.165, 15.777], [0.168, 1.236, 23.316], [1.114, 8.266, 16.443], [6.563, 8.302, 19.616], [3.969, 8.522, 19.372], [5.388, 10.013, 19.048], [2.648, 9.986, 21.561], [7.897, 9.986, 21.564], [5.416, 8.235, 23.326], [6.17, 5.142, 16.365], [7.921, 4.936, 16.202], [6.035, 6.362, 17.885], [9.068, 6.859, 18.64], [5.23, 5.803, 13.084], [3.579, 0.06, 17.804], [0.577, 2.533, 17.076], [0.396, 6.406, 19.104], [10.078, 9.63, 16.378], [3.991, 9.832, 14.452], [1.321, 0.056, 15.326], [8.956, 1.936, 10.452], [4.109, 3.852, 18.089], [4.857, 7.207, 14.006], [8.975, 9.532, 17.96], [9.689, 3.974, 16.672], [1.413, 8.42, 12.903], [8.106, 7.416, 14.409], [4.043, 4.899, 19.479], [3.554, 5.069, 12.782], [8.462, 4.201, 13.808], [7.639, 2.567, 14.326], [7.453, 5.82, 13.595], [3.563, 8.035, 16.304]]}, "run_times": ["melt and quench of 2 cells with the learned potential PET-MAD, 64 runs (168 atoms): 2,200 to 5,316 s each on 4 vCPUs (AMD EPYC, Intel Xeon).", "r²SCAN relaxation, 128 runs (168 atoms): 105 to 1,274 s each on 16 vCPUs (AMD EPYC, Intel Xeon).", "HSE06 single point, 4 runs (168 atoms): 670 to 1,073 s each on 16 vCPUs (AMD EPYC, Intel Xeon)."]}